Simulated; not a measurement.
{"formula": "Cu5Ga", "space_group": "R32", "property": "orbital make-up of the electronic states", "method": {"name": "r²SCAN, with Löwdin's projections of the states", "program": "our DFT code", "known_error": "In our tests on 61 crystals, our DFT code and VASP agreed within 0.05 eV on a centre and 1 point on a share nine times in ten, but another choice of orbitals often changes a share by 10 to 60% of itself, and typically moves a centre by 0.1 eV, or by 0.3 for an early metal's d and 0.7 for a metal's p."}, "notes": ["Our DFT code projects the states on free atoms' orbitals, made orthogonal by Löwdin's method, and our own script averages over energy, so counts and shares are approximate.", "A shell's centre is the mean energy of the middle 80% of its filled states, over all its element's atoms, and its marks are the means around their 10% and 90% points. Its count includes its share of the bonds, so a formally empty shell has one too.", "Energies are from the Fermi level, and states are counted down to −12 eV, or −17 for Ga 4s and Ga 4p. A shell may have gaps between its marks, so its centre is a mean and needn't be a level. Weight in a distant band can pull a mark far out, and the centre too.", "Densities of states are of both spins, and are converged to about 5%, except beside narrow peaks and in dips. Those at the Fermi level are averaged over about 0.1 eV, so beside a steep edge they take in its tail."], "caution": "Some of these results are doubtful; see the notes after them.", "structure": {"cell": {"a": 4.431, "c": 12.585}, "sites": [["Cu", "6c", 0, 0, 0.1665], ["Cu", "9d", 0.6675, 0, 0], ["Ga", "3b", 0, 0, 0.5]], "relaxed_in": "r²SCAN", "starting_structure": "a calculated one, made by putting other elements into a structure from the Materials Project or the Crystallography Open Database and relaxing it with the learned potential PET-OMat"}, "values": {"filled_shells": {"Cu 3d": {"electrons_per_atom": 9.8, "centre_eV": -3.26, "lower_mark_eV": -4.7, "upper_mark_eV": -2.1}, "Ga 4s": {"electrons_per_atom": 1.3, "centre_eV": -7.43, "lower_mark_eV": -9.9, "upper_mark_eV": -1.5}, "Ga 4p": {"electrons_per_atom": 3.0, "centre_eV": -4.12, "lower_mark_eV": -7.1, "upper_mark_eV": -0.7}}, "states_at_the_fermi_level_per_eV_per_atom": 0.28, "mean_states_per_eV_per_atom_in_ranges_from_the_fermi_level": {"−1.5 to 0 eV": 0.34, "−0.3 to 0 eV": 0.28, "0 to 0.3 eV": 0.28, "0 to 1.5 eV": 0.26}, "shares_at_the_fermi_level_percent": {"Cu 3d": 28, "Ga 4p": 26, "Ga 4s": 5, "the rest": 42}, "states_at_the_fermi_level_per_eV_per_atom_of_its_element": {"Cu 3d": 0.092, "Ga 4s": 0.08, "Ga 4p": 0.42}}, "ground_state": {"method": "r²SCAN", "program": "our DFT code", "energy_above_hull_meV_per_atom": 0, "magnetic_order": "none"}, "notes_on_the_results": {"notes": ["Within 1.5 eV of the Fermi level the density of states, per eV and atom and averaged over about 0.1 eV, is highest (0.51) at the lower end of that range. Within 1.5 eV of the Fermi level it is lowest (0.22) at the upper end of that range.", "The rest of the states lies in shells that aren't named, such as most elements' outer s, or in no orbital, as between the atoms. At the Fermi level it is so large that the named shells are a poor description. Most metals' empty p shells aren't projected on, so their neighbours' counts and shares take in part of that weight."]}, "run_times": {"this_property": ["Our DFT code, r²SCAN single point with density of states (6 atoms, 10×10×10 k-mesh, 18×18×18 k-mesh for the density of states): 23 s on 16 vCPUs (AMD EPYC)."]}}